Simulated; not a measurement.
{"subject": "Diffusion of one S adatom on fcc Co(111)", "series": ["Adatoms on fcc Co(111), in which the adatom changes", "S adatoms on metals' close-packed faces, in which the substrate's metal changes"], "substrate": "The cell has Co₆₄ and one adatom, in 10.06 × 10.06 Å at 60°, and is 21.9 Å high. It was cut from the fcc crystal (a = 3.557 Å in RPBE), with close-packed rows along x, and its lowest 32 atoms are held. In RPBE the slab's moments of over 0.3 μB are all parallel. The clean slab was relaxed in each semilocal method, also from one random shake, which found nothing lower by over 0.02 eV. No other reconstruction was tried, whatever the real face does.", "method": {"RPBE": "Plane-wave PAW in the DFT code, with a cutoff of 420 eV (the middle of a smooth one), 3 × 3 k-points centred on Γ, Gaussian smearing of 0.15 eV extrapolated to zero, and a dipole correction. Spin is collinear, with a free moment. Each site and saddle is converged to 0.03 eV/Å on DFT's own forces, and each saddle's DFT curvature along its path is negative or nearly zero, unless a doubt says otherwise. Forces had an SCF tolerance of 1e-6 eV an atom, which is looser than the default. Each energy had the default, and the program's search for lower electronic states. In a magnetic slab that search keeps the order of the slab's moments.", "r²SCAN+rVV10": "Converged in the same way at its own lattice constant (-1.5%), with a cutoff of 510 eV. Its points began at RPBE's, and it had no search of its own for other sites or paths.", "search": "The learned potential PET-OMat-S v1.0.0, corrected to this case's 12 RPBE points, proposed the structures. From 6 unlike places it found 2 sites and traced 1 path between sites. Exchange with the surface's atoms isn't covered. Every energy here is DFT's, but which sites a saddle joins, and the stability of each point in other directions, rest on that corrected potential.", "left_out": "The energies have no zero-point or thermal part, and no spin–orbit coupling. The cell is neutral, and the surface has no defects but those named."}, "known_errors": ["Against 87 measured barriers on flat faces, mostly of metals, r²SCAN+rVV10's median error is 26% (0.08 eV), more often too high than too low, which misses our mark of 20%. Between cases that share an adatom or a substrate and differ by over 0.1 eV, it has the right order in 169 of 186 pairs, with a mean error of 47% of the mean difference. The measurements have errors too, and those of different laboratories sometimes differ severalfold. On the 67 that all three have, the median errors are 25% in r²SCAN+rVV10, 26% in PBEsol and 19% in RPBE.", "Against 26 measured adsorption energies of metal atoms, nearly all on metals, r²SCAN+rVV10's median error is 26% (0.53 eV; always guessing the measured median gives 15%), and it binds too strongly in 21. That misses our mark of 10%.", "A harder search from other starts, begun on another potential, was made for 24 random cases of this sort. It changed none of 31 barriers by over 0.03 eV, and 2 more had a value in only one of the searches. Rearranged structures are only met by chance, and it met one over 0.1 eV below the usual search's lowest in 1 of those cases. In one its lowest site was 1.6 eV (20%) higher.", "In 15 random cases on flat metals, two more layers with a finer k-mesh and more vacuum changed barriers by a mean of 0.01 eV (2% of their mean size) and at most 0.03 eV, and adsorption energies by a mean of 0.04 eV (1% or less of their mean size) and at most 0.14 eV. In 1 case the larger cell gave no barrier. In one more the two cells' lowest sites were unlike structures, 2.8 eV apart.", "In 11 random cases on flat metals, a wider cell changed barriers by a mean of 0.01 eV (3% of their mean size) and at most 0.07 eV, and adsorption energies by a mean of 0.04 eV (1% of their mean size) and at most 0.11 eV. In one more the two cells' lowest sites were unlike structures, 1.1 eV apart."], "meanings": "An adsorption energy is from the clean slab and the free atom, and is negative where the atom binds. A barrier for hopping is the highest saddle on the lowest route that was found from the adatom's lowest site to a copy of it, less that site's energy. A structure counts as rearranged, and not as a site, if an atom of the slab has left its place, or if the adatom lies over 2 Å below where it would touch the slab from above (by covalent radii).", "energies_eV": {"barrier for hopping, in the easiest direction": {"RPBE": 0.185, "r²SCAN+rVV10": 0.184}, "adsorption energy": {"RPBE": -4.727, "r²SCAN+rVV10": -5.482}}, "rates_per_second": {"about": "At 25, 100, 250 and 400 °C, for crossing one copy of that saddle from the site that its barrier counts from, by transition-state theory with no tunnelling or recrossing. Every method takes RPBE's prefactors, which treat the adatom alone, on a held slab, as a quantum harmonic oscillator. The prefactors haven't been checked against measurements, and an error of 0.1 eV in a barrier changes a rate 49-fold at 25 °C and 5.6-fold at 400 °C.", "hopping, in the easiest direction": {"prefactor": "4.1e12, 4.1e12, 4.1e12, 4.1e12 (from vibrations of 5.4, 5.4 and 9.7 THz at the site, and 7.2 and 9.6 THz across the saddle)", "RPBE": "3.1e9, 1.3e10, 6.8e10, 1.7e11", "r²SCAN+rVV10": "3.2e9, 1.3e10, 6.9e10, 1.7e11"}}, "routes_in_RPBE": {"barrier for hopping, in the easiest direction": "Routes of this height span the whole plane. On the corrected potential one of them has 2 moves, of 1.5 and 1.5 Å, and advances by (1.3, 2.2) Å."}, "sites_and_saddles_in_RPBE": {"lowest site": {"place": "an fcc hollow (above no atom of the second layer)", "nearest_neighbours_A": "3 Co at 2.21", "height_over_the_clean_slab's_outermost_atom_A": 1.7, "most_displaced_atom_of_the_slab": "Co, by 0.08 Å", "adatom's_Bader_charge_e": -0.6, "adatom's_Hirshfeld_moment_muB_along_the_top_layer's": 0.09, "change_in_the_work_function_eV": 0.14, "atoms_around_the_adatom_A": "S 0.00 0.00 0.00; Co 0.00 1.49 -1.63; Co -1.29 -0.75 -1.63; Co 1.29 -0.75 -1.63; Co -2.54 1.46 -1.70; Co 2.54 1.46 -1.70; Co 0.00 -2.93 -1.70; Co -1.25 0.72 -3.65; Co 1.25 0.72 -3.65; Co 0.00 -1.45 -3.65"}, "saddle of the hop": {"energy_over_the_lowest_site_eV": 0.185, "place": "a bridge", "nearest_neighbours_A": "2 Co at 2.15", "height_over_the_clean_slab's_outermost_atom_A": 1.68, "most_displaced_atom_of_the_slab": "Co, by 0.12 Å", "adatom's_Bader_charge_e": -0.62, "adatom's_Hirshfeld_moment_muB_along_the_top_layer's": 0.13, "change_in_the_work_function_eV": 0.11, "adatom's_rough_share_of_the_motion_along_the_path": 0.9, "atoms_around_the_adatom_A": "S 0.00 0.00 0.00; Co 0.63 -1.23 -1.65; Co -0.75 1.16 -1.65; Co 1.81 1.04 -1.58; Co -1.89 -1.09 -1.58; Co 0.57 0.33 -3.63; Co 0.58 3.27 -1.69; Co 3.12 -1.13 -1.69; Co -0.68 -3.33 -1.69; Co -3.22 1.07 -1.69; Co -1.94 0.33 -3.64; Co -0.68 -1.85 -3.64; Co -1.95 3.25 -1.70; Co 1.84 -3.31 -1.70"}, "other site 1": {"energy_over_the_lowest_site_eV": 0.031, "place": "an hcp hollow (above an atom of the second layer)", "nearest_neighbours_A": "3 Co at 2.21", "height_over_the_clean_slab's_outermost_atom_A": 1.66, "most_displaced_atom_of_the_slab": "Co, by 0.09 Å", "adatom's_Bader_charge_e": -0.6, "adatom's_Hirshfeld_moment_muB_along_the_top_layer's": 0.08, "change_in_the_work_function_eV": 0.14, "atoms_around_the_adatom_A": "S 0.00 0.00 0.00; Co 1.32 0.76 -1.60; Co 0.00 -1.52 -1.60; Co -1.32 0.76 -1.60; Co 2.53 -1.46 -1.66; Co 0.00 2.93 -1.66; Co -2.53 -1.46 -1.66; Co 0.00 0.00 -3.60; Co 3.78 0.73 -1.67; Co 1.26 -3.64 -1.67; Co 2.52 2.91 -1.67; Co -1.26 -3.64 -1.67; Co -2.52 2.91 -1.67; Co -3.78 0.73 -1.67"}}, "clean_surface": {"work_function_eV": {"RPBE": 4.82, "r²SCAN+rVV10": 5.2}, "top_layer's_d_band_centre_from_the_Fermi_level_eV": {"RPBE": {"Co": -1.34}}, "largest_Hirshfeld_moment_of_an_atom_muB": {"RPBE": 1.76, "r²SCAN+rVV10": 1.86}}, "free_atom": {"moment_muB": {"RPBE": 2.0, "r²SCAN+rVV10": 2.0}}, "run_times": ["r²SCAN+rVV10 relaxation of a bulk metal in the DFT code (1 atoms): 13 s on 8 vCPUs (AMD EPYC).", "r²SCAN+rVV10 relaxation of a clean slab (64 atoms): 470 s on 16 vCPUs (AMD EPYC).", "RPBE relaxation of a bulk metal in the DFT code (1 atoms): 6 s on 8 vCPUs (AMD EPYC).", "RPBE relaxation of a clean slab, 2 runs (64 atoms): 52 to 285 s each on 16 vCPUs (Intel Xeon).", "search for sites and paths on the learned potential PET-OMat-S v1.0.0 (65 atoms): 42 s on 8 vCPUs (Intel Xeon).", "RPBE single points that steer the search in the DFT code, 3 runs (65 atoms): 12 to 14 s each on one H100.", "search for sites and paths on the learned potential PET-OMat-S v1.0.0, corrected to the DFT points so far, 3 runs (65 atoms): 50 to 62 s each on 8 vCPUs (Intel Xeon).", "RPBE points that settle a minimum, and its search for lower states, in the DFT code, 2 runs (65 atoms): 27 to 35 s each on one H100.", "RPBE points that settle a saddle, and its search for lower states, in the DFT code (65 atoms): 35 s on one H100.", "RPBE single point of a clean slab, with the search for lower states, in the DFT code (64 atoms): 154 s on 16 vCPUs (AMD EPYC).", "RPBE states of a free atom in the DFT code (1 atoms): 31 s on 8 vCPUs (AMD EPYC).", "RPBE single points for the adatom's vibrations in the DFT code, 2 runs (65 atoms): 25 to 38 s each on one H100.", "r²SCAN+rVV10 single point of a clean slab, with the search for lower states, in the DFT code (64 atoms): 532 s on 16 vCPUs (Intel Xeon).", "r²SCAN+rVV10 states of a free atom in the DFT code (1 atoms): 369 s on 8 vCPUs (AMD EPYC).", "r²SCAN+rVV10 points that settle a minimum, and its search for lower states, in the DFT code, 2 runs (65 atoms): 36 to 50 s each on one H100.", "r²SCAN+rVV10 points that settle a saddle, and its search for lower states, in the DFT code (65 atoms): 46 s on one H100."]}